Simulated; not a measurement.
{"formula": "Ru2AlSi", "space_group": "Fm-3m", "property": "relaxed structure and formation energy", "method": {"name": "r²SCAN", "program": "dft", "known_error": "On alloys and other crystals with few anions or none in our tests, it missed measured formation enthalpies by 0.05 eV per atom and volumes by 1.5% on average. Its competing phases and elements may have used any of our builds. Put on one zero, their energies agreed within 0.13 meV per atom in nine of ten, but about one magnetic run in fifty ended in another state."}, "notes": ["A learned potential took the relaxation's first steps, and DFT finished it. No distortion of lower symmetry was looked for, except any that an order of spins or orbitals brings, so the crystal may be unstable against one.", "The hull is built from a list of measured and predicted phases of these elements, in the same method. Most of those were relaxed by a learned potential and then loosely by DFT, which in a few left the potential's cell as it was.", "In our tests the cohesive energies of 22 transition metals missed by 0.4 eV per atom on average, and a compound carries its elements' errors in proportion.", "The states at the Fermi level are averaged over about 0.1 eV.", "The formation energy is relative to hcp Ru, fcc Al and diamond Si.", "The relaxed crystal is itself among the listed phases, one from the Materials Project."], "caution": "Some of these results are doubtful; see the notes after them.", "values": {"formation_energy_eV_per_atom": -0.755, "energy_above_hull_meV_per_atom": 9, "cohesive_energy_eV_per_atom": 5.97, "band_gap_eV": 0.0, "states_at_fermi_level_per_eV_per_atom": 0.4, "unenhanced_sommerfeld_coefficient_mJ_per_K2_per_mol_of_atoms": 0.95, "density_g_per_cm3": 8.45, "volume_Å3_per_atom": 12.64, "magnetic_order": "none", "dimensions_of_bonding": 3, "is_polar": false, "nearest_neighbours_Å": {"Ru–Al": 2.54, "Ru–Si": 2.54}, "neighbours": {"Ru": "4 Al at 2.54 Å, 4 Si at 2.54 Å and 6 Ru at 2.93 Å", "Al": "8 Ru at 2.54 Å and 6 Si at 2.93 Å", "Si": "8 Ru at 2.54 Å and 6 Al at 2.93 Å"}, "lowest_mixture_of_other_formulas": [{"formula": "Ru3Al2Si", "space_group": "Cmmm", "share_of_atoms": 0.5, "formation_energy_eV_per_atom": -0.76, "structure_is_from": "Alexandria"}, {"formula": "Ru3AlSi2", "space_group": "P4/mmm", "share_of_atoms": 0.5, "formation_energy_eV_per_atom": -0.741, "structure_is_from": "OQMD"}], "energy_above_that_mixture_meV_per_atom": -4}, "structure": {"cell": {"a": 5.869}, "sites": [["Ru", "8c", 0.25, 0.25, 0.25], ["Al", "4a", 0, 0, 0], ["Si", "4b", 0.5, 0.5, 0.5]], "relaxed_in": "r²SCAN", "before_relaxation": {"source": "a calculated one from the Open Quantum Materials Database", "space_group": "Fm-3m", "cell": {"a": 5.923}, "sites": [["Ru", "8c", 0.25, 0.25, 0.25], ["Al", "4a", 0, 0, 0], ["Si", "4b", 0.5, 0.5, 0.5]]}}, "notes_on_the_results": {"notes": ["The crystal lies 9 meV per atom above another structure of this formula, one from OQMD in space group P4/mmm. That structure has a formation energy of −0.764 eV per atom and 12.7 Å³ per atom, and is listed with 4 atoms in its primitive cell. On its own mesh of k-points, that structure's gap is zero in r²SCAN.", "No lower state came from starting with parallel spins."]}, "run_times": {"relaxation_and_ground_state": ["The learned potential PET-MAD, first guess at the structure, which DFT may not use (4 atoms): 16 s on 4 vCPUs (AMD EPYC).", "r²SCAN single point, 4 runs (4 atoms): from 4 s (9×9×9 k-mesh, light settings) to 6 s (6×6×6 k-mesh, spin-polarised) on 4 vCPUs (AMD EPYC), summing to 20 s.", "r²SCAN relaxation, 2 runs (4 atoms, 5 steps): 5 s (9×9×9 k-mesh) and 11 s (16×16×16 k-mesh) on 4 vCPUs (AMD EPYC).", "r²SCAN single point with band energies (4 atoms, 1,024 k-points, bands at 145 k-points): 6 s on 4 vCPUs (AMD EPYC).", "Together these used 3.9 vCPU-minutes."]}}